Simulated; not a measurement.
{"formula": "NiAu2Zn3", "space_group": "P4/mmm", "property": "relaxed structure and formation energy", "method": {"name": "r²SCAN", "program": "dft", "known_error": "On alloys and other crystals with few anions or none in our tests, it missed measured formation enthalpies by 0.05 eV per atom and volumes by 1.5% on average. Its competing phases and elements may have used any of our builds. Put on one zero, their energies agreed within 0.13 meV per atom in nine of ten, but about one magnetic run in fifty ended in another state."}, "notes": ["A learned potential took the relaxation's first steps, and DFT finished it. No distortion of lower symmetry was looked for, except any that an order of spins or orbitals brings, so the crystal may be unstable against one.", "The values with spin–orbit coupling rest on a further run, with no atom moved. All the others leave it out.", "The hull is built from a list of measured and predicted phases of these elements, in the same method. Most of those were relaxed by a learned potential and then loosely by DFT, which in a few left the potential's cell as it was.", "In our tests the cohesive energies of 22 transition metals missed by 0.4 eV per atom on average, and a compound carries its elements' errors in proportion.", "The states at the Fermi level are averaged over about 0.1 eV.", "A label such as Zn1 counts that element's sites, in the structure's order.", "The formation energy is relative to ferromagnetic fcc Ni, fcc Au and hcp Zn.", "Our list of phases has no other structure of this formula, so none was compared."], "values": {"formation_energy_eV_per_atom": -0.216, "energy_above_hull_meV_per_atom": 23, "cohesive_energy_eV_per_atom": 2.87, "band_gap_eV": 0.0, "states_at_fermi_level_per_eV_per_atom": 0.32, "unenhanced_sommerfeld_coefficient_mJ_per_K2_per_mol_of_atoms": 0.76, "density_g_per_cm3": 12.58, "volume_Å3_per_atom": 14.27, "magnetic_order": "none", "formation_energy_with_spin_orbit_eV_per_atom": -0.223, "band_gap_with_spin_orbit_eV": 0.0, "states_at_fermi_level_with_spin_orbit_per_eV_per_atom": 0.33, "dimensions_of_bonding": 3, "is_polar": false, "nearest_neighbours_Å": {"Ni–Zn": 2.49, "Au–Zn": 2.72}, "neighbours": {"Ni": "8 Zn at 2.49 Å, 4 Ni at 2.99 Å and 2 Au at 3.04 Å", "Au": "8 Zn (4 at 2.72 and 4 at 2.75 Å), 4 Au at 2.99 Å and 1 Ni at 3.04 Å", "Zn1": "8 Au at 2.75 Å and 4 Zn at 2.99 Å [cuboctahedron]", "Zn2": "4 Ni at 2.49 Å, 5 Zn (1 at 2.65 and 4 at 2.99 Å) and 4 Au at 2.72 Å"}, "lowest_mixture_of_other_formulas": [{"formula": "AuZn", "space_group": "P2_13", "share_of_atoms": 0.667, "formation_energy_eV_per_atom": -0.232, "structure_is_by_analogy": true}, {"formula": "NiZn", "space_group": "P4/mmm", "share_of_atoms": 0.333, "formation_energy_eV_per_atom": -0.254, "structure_is_from": "the Materials Project"}], "energy_above_that_mixture_meV_per_atom": 23}, "structure": {"cell": {"a": 2.987, "c": 9.596}, "sites": [["Ni", "1a", 0, 0, 0], ["Au", "2g", 0, 0, 0.3169], ["Zn", "1d", 0.5, 0.5, 0.5], ["Zn", "2h", 0.5, 0.5, 0.1379]], "relaxed_in": "r²SCAN", "before_relaxation": {"source": "a calculated one from the Alexandria database", "space_group": "P4/mmm", "cell": {"a": 3.052, "c": 9.615}, "sites": [["Ni", "1a", 0, 0, 0], ["Au", "2g", 0, 0, 0.3174], ["Zn", "1d", 0.5, 0.5, 0.5], ["Zn", "2h", 0.5, 0.5, 0.1389]]}}, "notes_on_the_results": {"notes": ["The AuZn in the mixture lies 10 meV per atom below a measured form, which is in space group Pm-3m (COD 1510322).", "No lower state came from starting with parallel or opposed spins."]}, "run_times": {"relaxation_and_ground_state": ["The learned potential PET-OMat, first guess at the structure, which DFT may not use (6 atoms): 8 s on 4 vCPUs (Intel Xeon).", "r²SCAN single point, 11 runs: from 7 s (6 atoms, 392 k-points, light settings) to 30 s (12 atoms, 196 k-points, spin-polarised, light settings) on 4 vCPUs (Intel Xeon), summing to 2.9 min.", "r²SCAN relaxation (6 atoms, 486 k-points, 7 steps): 21 s on 4 vCPUs (Intel Xeon).", "r²SCAN relaxation (6 atoms, 1,014 k-points, 5 steps): 8 s on 16 vCPUs (AMD EPYC).", "r²SCAN single point with band energies (6 atoms, 486 k-points, bands at 247 k-points): 19 s on 4 vCPUs (Intel Xeon).", "r²SCAN single point with density of states (6 atoms, 200 k-points, 1,600-point k-mesh for the density of states): 13 s on 4 vCPUs (Intel Xeon).", "r²SCAN+SOC single point with density of states (6 atoms, 200 k-points, 1,600-point k-mesh for the density of states): 9 s on 16 vCPUs (Intel Xeon).", "Together these used 20 vCPU-minutes."]}}